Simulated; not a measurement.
{"guest": "H", "face": "C54-TiSi₂(131)", "about": "H in place of Si, from the face inwards. That bears on whether it gathers at the face of a growing film of TiSi2, or is buried in it. The face was cut from the crystal with a = 4.81, b = 8.27, c = 8.54 Å, with Si and Ti outermost.", "method": "Plane-wave PAW DFT in VASP 6.6.1, with its usual datasets at 450 eV. rev-vdW-DF2 made the structures, from the proposals of the learned potential PET-MAD. RPBE, BEEF-vdW and r²SCAN+rVV10 are single points on those, with all lengths scaled to each one's own lattice. The face is an ideal one, in a small cell with no other defect, and energies are electronic unless they say otherwise. The slab is Ti20Si40, 9.8 Å thick with its lowest 18 atoms held, in a cell of 0.74 nm² by 23.3 Å. Its k-mesh is 3×2 shifted for structures and 4×4 shifted for energies, which are extrapolated from a Gaussian smearing of 0.2 eV, and have a dipole correction. The slab's runs have no spin, and each state was tested for a magnet from one start in rev-vdW-DF2. Against rev-vdW-DF2's, lengths are +0.7% in RPBE, -0.1% in BEEF-vdW, -0.4% in r²SCAN+rVV10. The guest is counted from ½ H2, in the gas, and the atom that it replaces from solid Si, which needn't be in equilibrium with this compound.", "search": "One Si atom was replaced in each of 4 of its planes. At each site, PET-MAD relaxed 32 starts up to 1.5 Å off the site, and DFT the lowest one or two that stayed within 2.4 Å of it and left the other atoms on theirs. Any structure in which whole planes of the film had slid was set aside, even if lower, since these values are for the unfaulted film. The guest may be lower between the atoms, on top of the face, or where a neighbour has filled the site, none of which is sought here, and nor is any barrier.", "known_errors": ["Our check against measurements, mostly quoted ones, had only lone atoms in pure metals, with no halogen and only two on a lattice site. It added the interstitials' zero-point energies. For the deepest H's energy against the enthalpy of solution in the bulk, in 14 cases (H), rev-vdW-DF2 was off by a mean 0.11 eV (24% of their mean size), and by 21% in the changes between them, which met our mark. The first figure is 42% in RPBE, 52% in BEEF-vdW and 23% in r²SCAN+rVV10. For the face's state against the deepest, beside the enthalpy of segregation, in 15 cases (C, S, Si and H), rev-vdW-DF2 was off by a mean 0.29 eV (23% of their mean size), and by 56% in the changes between them, which missed our mark. The first figure is 25% in RPBE, 25% in BEEF-vdW and 30% in r²SCAN+rVV10. Those on a lattice site were off by 0.70 eV (50%) and 0.75 eV (79%), against measurements that we had marked beforehand as weak.", "In random samples, the differences between a case's states and tops moved by a mean 0.01 eV (1% of their mean size) and at most 0.10 eV, in 174 cases, with two more k-points each way in rev-vdW-DF2. Lone atoms' formation energies then moved by a mean 0.01 eV (1% of their mean size) and at most 0.14 eV, in 171 cases. The Bader charges' grid wasn't tested.", "Our DFT code, a second code with its own datasets, differed on the energies between states and tops by a mean 0.02 eV (1% of their mean size) and at most 0.14 eV, in 122 cases, and in r²SCAN+rVV10 by a mean 0.02 eV (1% of their mean size) and at most 0.15 eV, in 122 cases. It didn't repeat the formation energies.", "On lattice sites, a larger slab moved those differences in rev-vdW-DF2 by a mean 0.11 eV (13% of their mean size) and at most 0.53 eV, in 18 cases, and the formation energies by a mean 0.09 eV (5% of their mean size) and at most 0.59 eV, in 20 cases.", "Between the atoms, a larger slab moved those differences in rev-vdW-DF2 by a mean 0.08 eV (4% of their mean size) and at most 0.37 eV, in 9 cases, and the formation energies by a mean 0.05 eV (4% of their mean size) and at most 0.20 eV, in 9 cases.", "With three times the starts, on the same potential, 1 of 119 states and 1 of 15 tops were new or over 0.05 eV lower."], "sites": [{"site_under_the_outermost_atoms_Å": 0.0, "the_guest_lies": "at the side of the vacancy, whose own cost these energies include", "formation_energy_eV": {"rev-vdW-DF2": 0.38, "RPBE": 0.4, "BEEF-vdW": 0.37, "r²SCAN+rVV10": 0.27, "range": "0.13 eV, 37% of their mean size", "signs": "agree"}, "energy_over_that_at_4.6_Å_eV": {"rev-vdW-DF2": -1.77, "RPBE": -1.8, "BEEF-vdW": -1.99, "r²SCAN+rVV10": -1.91, "range": "0.22 eV, 12% of their mean size", "signs": "agree"}, "in_rev-vdW-DF2": {"move_off_the_site_Å": 1.89, "height_over_the_clean_face's_outermost_atoms_Å": 0.78, "nearest_neighbours_Å": {"Ti": [1.9, 1.91]}, "bader_charge_e": -0.57, "largest_move_of_a_film_atom_Å": 0.11, "it_and_its_neighbours_Å": "H 0.00 0.00 0.78; Ti 1.36 -1.00 -0.07; Ti -0.58 1.27 -0.52"}}, {"site_under_the_outermost_atoms_Å": 0.5, "the_guest_lies": "at the side of the vacancy, whose own cost these energies include", "formation_energy_eV": {"rev-vdW-DF2": 1.29, "RPBE": 1.31, "BEEF-vdW": 1.34, "r²SCAN+rVV10": 1.23, "range": "0.11 eV, 9% of their mean size", "signs": "agree"}, "energy_over_that_at_4.6_Å_eV": {"rev-vdW-DF2": -0.86, "RPBE": -0.89, "BEEF-vdW": -1.02, "r²SCAN+rVV10": -0.95, "range": "0.16 eV, 17% of their mean size", "signs": "agree"}, "in_rev-vdW-DF2": {"move_off_the_site_Å": 2.24, "height_over_the_clean_face's_outermost_atoms_Å": 0.58, "nearest_neighbours_Å": {"Si": [1.63], "Ti": [1.94]}, "bader_charge_e": -0.61, "largest_move_of_a_film_atom_Å": 0.17, "it_and_its_neighbours_Å": "H 0.00 0.00 0.58; Si -1.06 -0.26 -0.62; Ti 0.44 1.74 -0.17"}}, {"site_under_the_outermost_atoms_Å": 2.8, "the_guest_lies": "at the side of the vacancy, whose own cost these energies include", "formation_energy_eV": {"rev-vdW-DF2": 2.07, "RPBE": 2.11, "BEEF-vdW": 2.23, "r²SCAN+rVV10": 2.05, "range": "0.18 eV, 9% of their mean size", "signs": "agree"}, "energy_over_that_at_4.6_Å_eV": {"rev-vdW-DF2": -0.08, "RPBE": -0.09, "BEEF-vdW": -0.13, "r²SCAN+rVV10": -0.13, "range": "0.05 eV, 47% of their mean size", "signs": "agree"}, "in_rev-vdW-DF2": {"move_off_the_site_Å": 1.3, "height_over_the_clean_face's_outermost_atoms_Å": -3.62, "nearest_neighbours_Å": {"Si": [1.8, 2.25], "Ti": [1.9, 1.92]}, "bader_charge_e": -0.53, "largest_move_of_a_film_atom_Å": 0.97, "it_and_its_neighbours_Å": "H 0.00 0.00 -3.62; Si 0.29 0.78 -5.22; Ti -0.32 -1.62 -4.55; Ti 1.77 0.13 -2.89; Si -0.26 -0.25 -1.40"}}, {"site_under_the_outermost_atoms_Å": 4.6, "the_guest_lies": "at the side of the vacancy, whose own cost these energies include", "formation_energy_eV": {"rev-vdW-DF2": 2.15, "RPBE": 2.19, "BEEF-vdW": 2.36, "r²SCAN+rVV10": 2.18, "range": "0.21 eV, 9% of their mean size", "signs": "agree"}, "in_rev-vdW-DF2": {"move_off_the_site_Å": 1.09, "height_over_the_clean_face's_outermost_atoms_Å": -4.85, "nearest_neighbours_Å": {"Ti": [1.89, 1.9], "Si": [2.14]}, "bader_charge_e": -0.45, "largest_move_of_a_film_atom_Å": 0.17, "it_and_its_neighbours_Å": "H 0.00 0.00 -4.85; Ti 1.81 -0.48 -4.61; Ti -0.22 1.86 -5.14; Si 0.37 0.16 -6.95"}}], "doubts": ["Some of these results are doubtful; see the notes after them."], "notes_on_the_results": {"doubts": ["The state at 2.8 Å isn't the lowest that was found. A structure with one of the film's atoms moved by over 1.5 Å lies 0.27 eV lower, in rev-vdW-DF2 on the structures' mesh, and such structures weren't sought for themselves."]}, "run_times": ["rev-vdW-DF2 single points on a crystal at several volumes in VASP, 2 runs (2 to 6 atoms): 395 to 784 s each on 16 vCPUs (AMD EPYC).", "RPBE single points on a crystal at several volumes in VASP, 2 runs (2 to 6 atoms): 23 to 281 s each on 16 vCPUs (AMD EPYC).", "BEEF-vdW single points on a crystal at several volumes in VASP, 2 runs (2 to 6 atoms): 395 to 917 s each on 16 vCPUs (AMD EPYC).", "r²SCAN+rVV10 single points on a crystal at several volumes in VASP, 2 runs (2 to 6 atoms): 367 to 1,004 s each on 16 vCPUs (AMD EPYC).", "a search with the learned potential PET-MAD, 5 runs (60 atoms): 55 to 87 s each on 16 vCPUs (AMD EPYC).", "rev-vdW-DF2 relaxation of a slab in VASP, with the learned potential PET-MAD choosing the steps, 10 runs (60 atoms): 537 to 1,912 s each on 16 vCPUs (AMD EPYC, Intel Xeon).", "rev-vdW-DF2 single point on a slab in VASP, with Bader's charges by critic2, 7 runs (60 atoms): 597 to 1,722 s each on 16 vCPUs (AMD EPYC, Intel Xeon).", "RPBE, BEEF-vdW and r²SCAN+rVV10 single points on a slab in VASP, 5 runs (60 atoms): 2,307 to 5,644 s each on 16 vCPUs (AMD EPYC, Intel Xeon).", "rev-vdW-DF2 test for spin in VASP, 5 runs (60 atoms): 1,226 to 4,771 s each on 16 vCPUs (AMD EPYC, Intel Xeon).", "rev-vdW-DF2 relaxation of a molecule, and its single points in four functionals, in VASP (2 atoms): 132 s on 16 vCPUs (AMD EPYC)."]}